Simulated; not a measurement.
{"series": "Capture at the (+2/+1) level of Al_Si in β-Si₃N₄, alone and with a neighbouring defect", "what_changes": "the neighbour", "about": "These values are gathered from the members' own records, and the series may have further members that aren't given here. A pair of members is compared in the methods that have both. The methods disagree on it if two put it in opposite orders, each by more than any stated margin, and it's otherwise too close to tell if one is within that margin. Signs are counted likewise. A percentage is null where the mean size is within the margin. Agreement between methods doesn't show that they're right.", "quantities": [{"quantity": "the level above the valence band, in eV", "methods_and_checks": ["DFT, in supercells of 120 to 224 sites, with the screened hybrid HSE06, r²SCAN with 1/ε∞ of exact exchange (DD-r²SCAN), the middle-range hybrid HISS and plain r²SCAN. Each has its own band edges and its own curves, along the line between the two charges' minima. A small v is a vacancy. HSE06's levels passed their lab check, missing 55 measured ones, mostly in Si, Ge and GaN, by 0.13 eV on average (10% of the gap), while HISS's and r²SCAN's failed it. HSE06's differences within a host missed by 0.14 eV, nearly their own mean size, its only three in oxides were about 0.4 eV too shallow, and no gate oxide or silicon nitride was checked."], "members": [{"member": "Al_Si–v_N", "note": "It lies on site 1 of N's 2 kinds (3 Si at a mean 1.73 Å in the crystal). +1 is never the stable charge. Its own record has further notes.", "HSE06": 1.43, "DD-r²SCAN": 1.94, "HISS": 2.0, "r²SCAN": 0.67}, {"member": "Al_Si–Si_N", "note": "It lies on site 1 of N's 2 kinds (3 Si at a mean 1.73 Å in the crystal). +1 is never the stable charge. Its own record has further notes. In Al_Si–Si_N(+2), Al has left its site.", "HSE06": 1.86, "DD-r²SCAN": 2.23, "HISS": 2.2, "r²SCAN": 1.19}], "agreement": {"margin": 0.03, "all methods": {"on_each_member's_sign": {"agree": 2, "disagree": 0}, "on_each_pair's_order": {"agree": 1, "disagree": 0}}, "DD-r²SCAN against HSE06": {"on_each_member's_sign": {"agree": 2, "disagree": 0}, "on_each_pair's_order": {"agree": 1, "disagree": 0}, "mean_difference": 0.44, "mean_absolute_difference_as_percent_of_the_mean_size": 26.7, "mean_absolute_difference_in_changes_between_members_as_percent_of_their_mean_size": 32.6}, "HISS against HSE06": {"on_each_member's_sign": {"agree": 2, "disagree": 0}, "on_each_pair's_order": {"agree": 1, "disagree": 0}, "mean_difference": 0.455, "mean_absolute_difference_as_percent_of_the_mean_size": 27.7, "mean_absolute_difference_in_changes_between_members_as_percent_of_their_mean_size": 53.5}, "r²SCAN against HSE06": {"on_each_member's_sign": {"agree": 2, "disagree": 0}, "on_each_pair's_order": {"agree": 1, "disagree": 0}, "mean_difference": -0.715, "mean_absolute_difference_as_percent_of_the_mean_size": 43.5, "mean_absolute_difference_in_changes_between_members_as_percent_of_their_mean_size": 20.9}}}, {"quantity": "the mean of the two charges' relaxation energies, in eV", "methods_and_checks": ["DFT, in supercells of 120 to 224 sites, with the screened hybrid HSE06, r²SCAN with 1/ε∞ of exact exchange (DD-r²SCAN), the middle-range hybrid HISS and plain r²SCAN. Each has its own band edges and its own curves, along the line between the two charges' minima. A small v is a vacancy. These missed their lab check: 20 in HSE06, mostly in GaN, were too large by 0.17 eV on average (53% of their mean), as an offset and not a factor, though changes within a host were good to 28%."], "members": [{"member": "Al_Si–v_N", "note": "It lies on site 1 of N's 2 kinds (3 Si at a mean 1.73 Å in the crystal). +1 is never the stable charge. Its own record has further notes.", "HSE06": 2.03, "DD-r²SCAN": 2.04, "HISS": 2.07, "r²SCAN": 1.89}, {"member": "Al_Si–Si_N", "note": "It lies on site 1 of N's 2 kinds (3 Si at a mean 1.73 Å in the crystal). +1 is never the stable charge. Its own record has further notes. In Al_Si–Si_N(+2), Al has left its site.", "HSE06": 1.63, "DD-r²SCAN": 1.72, "HISS": 1.83, "r²SCAN": 1.52}], "agreement": {"margin": 0.03, "all methods": {"on_each_member's_sign": {"agree": 2, "disagree": 0}, "on_each_pair's_order": {"agree": 1, "disagree": 0}}, "DD-r²SCAN against HSE06": {"on_each_member's_sign": {"agree": 2, "disagree": 0}, "on_each_pair's_order": {"agree": 1, "disagree": 0}, "mean_difference": 0.05, "mean_absolute_difference_as_percent_of_the_mean_size": 2.7, "mean_absolute_difference_in_changes_between_members_as_percent_of_their_mean_size": 20.0}, "HISS against HSE06": {"on_each_member's_sign": {"agree": 2, "disagree": 0}, "on_each_pair's_order": {"agree": 1, "disagree": 0}, "mean_difference": 0.12, "mean_absolute_difference_as_percent_of_the_mean_size": 6.6, "mean_absolute_difference_in_changes_between_members_as_percent_of_their_mean_size": 40.0}, "r²SCAN against HSE06": {"on_each_member's_sign": {"agree": 2, "disagree": 0}, "on_each_pair's_order": {"agree": 1, "disagree": 0}, "mean_difference": -0.125, "mean_absolute_difference_as_percent_of_the_mean_size": 6.8, "mean_absolute_difference_in_changes_between_members_as_percent_of_their_mean_size": 7.5}}}, {"quantity": "the classical barrier to capturing an electron, in eV, where the level is in the gap and the curves give one under 2.5", "methods_and_checks": ["DFT, in supercells of 120 to 224 sites, with the screened hybrid HSE06, r²SCAN with 1/ε∞ of exact exchange (DD-r²SCAN), the middle-range hybrid HISS and plain r²SCAN. Each has its own band edges and its own curves, along the line between the two charges' minima. A small v is a vacancy. These missed their lab check: half of 16 in HSE06 were 0.12 to 2.3 eV where the measured activation energy is under 0.09, so a high one doesn't show that the real capture is slow."], "members": [{"member": "Al_Si–v_N", "note": "It lies on site 1 of N's 2 kinds (3 Si at a mean 1.73 Å in the crystal). +1 is never the stable charge. Its own record has further notes. HSE06's, DD-r²SCAN's, HISS's and r²SCAN's rest on an extended curve."}, {"member": "Al_Si–Si_N", "note": "It lies on site 1 of N's 2 kinds (3 Si at a mean 1.73 Å in the crystal). +1 is never the stable charge. Its own record has further notes. In Al_Si–Si_N(+2), Al has left its site. HSE06's is not found, as too few points count. r²SCAN's rests on an extended curve."}]}, {"quantity": "the classical barrier to capturing a hole, in eV, where the level is in the gap and the curves give one under 2.5", "methods_and_checks": ["DFT, in supercells of 120 to 224 sites, with the screened hybrid HSE06, r²SCAN with 1/ε∞ of exact exchange (DD-r²SCAN), the middle-range hybrid HISS and plain r²SCAN. Each has its own band edges and its own curves, along the line between the two charges' minima. A small v is a vacancy. These missed their lab check: half of 16 in HSE06 were 0.12 to 2.3 eV where the measured activation energy is under 0.09, so a high one doesn't show that the real capture is slow."], "members": [{"member": "Al_Si–v_N", "note": "It lies on site 1 of N's 2 kinds (3 Si at a mean 1.73 Å in the crystal). +1 is never the stable charge. Its own record has further notes.", "HSE06": 0.03, "DD-r²SCAN": 0.0, "HISS": 0.0}, {"member": "Al_Si–Si_N", "note": "It lies on site 1 of N's 2 kinds (3 Si at a mean 1.73 Å in the crystal). +1 is never the stable charge. Its own record has further notes. In Al_Si–Si_N(+2), Al has left its site.", "HSE06": 0.01, "DD-r²SCAN": 0.08, "HISS": 0.04, "r²SCAN": 0.04}]}]}